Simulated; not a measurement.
{"formula": "RbBiHgTe3", "space_group": "Cmcm", "property": "electric field gradients and quadrupole couplings", "method": {"name": "r²SCAN+rVV10", "program": "dft", "known_error": "These runs use's own PAW data, which differ from the ground state's."}, "notes": ["Spin–orbit coupling is left out, which can move the gradients at and beside Bi, Hg and Te. In our tests it moved some heavy elements' by next to nothing, and Bi's in Bi₂Se₃ by over half.", "We haven't compared a gradient at Hg with measurement, so the known error doesn't cover it.", "The remaining notes are on the crystal's structure and ground state.", "The ground state's two gaps alone don't show whether spin–orbit coupling has inverted the bands.", "Without spin–orbit coupling, the gap in r²SCAN+rVV10 of a compound of Pb, Bi or Po can be far wider than the real one, as it is in PbTe and Bi₂Te₃.", "With spin–orbit coupling a gap in r²SCAN+rVV10 is usually too narrow, unless the bands are inverted, so it needn't be nearer the real one than the gap without."], "caution": "Some of these results are doubtful; see the notes after them.", "structure": {"cell": {"a": 4.564, "b": 15.693, "c": 11.84}, "sites": [["Rb", "4c", 0, 0.2486, 0.25], ["Bi", "4a", 0, 0, 0], ["Hg", "4c", 0, 0.5489, 0.25], ["Te", "4c", 0, 0.9322, 0.25], ["Te", "8f", 0, 0.3641, 0.5423]], "relaxed_in": "r²SCAN+rVV10", "starting_structure": "a calculated one, made by putting other elements into a structure from the Materials Project or the Crystallography Open Database and relaxing it with the learned potential PET-OMat"}, "values": {"sites": {"Rb": {"Vzz_1e21_V_per_m2": 0.49, "asymmetry": 0.87, "isotope": "87Rb", "quadrupole_coupling_size_MHz": 1.6, "highest_NQR_line_MHz": 0.892}, "Bi": {"Vzz_1e21_V_per_m2": 15.0, "asymmetry": 0.15, "Vzz_axis": "along c", "isotope": "209Bi", "quadrupole_coupling_size_MHz": 153, "highest_NQR_line_MHz": 25.5}, "Hg": {"Vzz_1e21_V_per_m2": -12.2, "asymmetry": 0.8, "isotope": "201Hg", "quadrupole_coupling_size_MHz": 114, "highest_NQR_line_MHz": 62.7}, "Te1": {"Vzz_1e21_V_per_m2": 15.2, "asymmetry": 0.28}, "Te2": {"Vzz_1e21_V_per_m2": 15.9, "asymmetry": 0.78}}}, "ground_state": {"method": "r²SCAN+rVV10", "program": "dft", "energy_above_hull_meV_per_atom": 0, "magnetic_order": "none"}, "notes_on_the_results": {"notes": ["The gradients are for atoms at rest. Vzz is the tensor's principal value of largest size. A coupling is the size of eQVzz/h, for the isotope's tabulated quadrupole moment Q (Stone, IAEA, INDC(NDS)-0833, 2021, and for Bi arXiv:2503.19488). A site's number counts its element's sites in the structure's order.", "Among the atoms of Bi, Vzz lies along 2 different directions.", "By Löwdin's projections in the DFT code, Bi's p orbital along the axis of Vzz holds 0.82 electrons, and the two across it 0.86 each on average. These counts move charge from anions to cations, so they compare only between sites with like neighbours, and to about 0.03 electron. In our tests an imbalance of under 0.2 electron followed the gradient poorly.", "Where the asymmetry is near 1, Vzz's sign and axis say little.", "The remaining notes are on the crystal's structure and ground state.", "The crystal's relaxation began in space group Cmc2_1 with 12 atoms in the primitive cell, and ended within 0.03 Å of the higher symmetry of space group Cmcm."]}, "run_times": {"this_property": ["r²SCAN+rVV10 single point with electric field gradients (12 atoms, 96 k-points): 30 s on 4 vCPUs (Intel Xeon).", "r²SCAN+rVV10 single point (12 atoms, 96 k-points): 49 s on 4 vCPUs (AMD EPYC).", "Together these used 5.3 vCPU-minutes."]}}